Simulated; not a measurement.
{"formula": "C8H12BClN4Se2Zn", "space_group": "P-1", "property": "electric field gradients and quadrupole couplings", "method": {"name": "r²SCAN+rVV10", "program": "dft", "known_error": "In our tests on 74 crystals, 83 quadrupole couplings of various elements lay typically 10% from the measured ones, and within 25% four times in five, though small ones can be far off."}, "notes": ["The gradients are for atoms at rest. Vzz is the tensor's principal value of largest size. A coupling is the size of eQVzz/h, for the isotope's tabulated quadrupole moment Q (Stone, IAEA, INDC(NDS)-0833, 2021). A site's number counts its element's sites in the structure's order.", "Our tests had no ²H, and no ¹⁴N in a molecule. Where water or a CH₃, NH₃ or NH₄ group turns, a measured coupling is an average, and can be far smaller.", "The remaining notes are on the crystal's structure and ground state.", "In a crystal of molecules, the gap in r²SCAN+rVV10 was typically 35 to 45% narrower than by G₀W₀ in our tests."], "caution": "Some of these results are doubtful; see the notes after them.", "values": {"sites": {"Zn": {"Vzz_1e21_V_per_m2": 7.72, "asymmetry": 0.21, "isotope": "67Zn", "quadrupole_coupling_size_MHz": 22.8, "highest_NQR_line_MHz": 6.78}, "B": {"Vzz_1e21_V_per_m2": -1.41, "asymmetry": 0.76, "isotope": "11B", "quadrupole_coupling_size_MHz": 1.39, "highest_NQR_line_MHz": 0.758}, "C1": {"Vzz_1e21_V_per_m2": 3.91, "asymmetry": 0.05}, "C2": {"Vzz_1e21_V_per_m2": -2.43, "asymmetry": 0.29}, "C3": {"Vzz_1e21_V_per_m2": -2.6, "asymmetry": 0.5}, "C4": {"Vzz_1e21_V_per_m2": -0.66, "asymmetry": 0.45}, "C5": {"Vzz_1e21_V_per_m2": -2.28, "asymmetry": 0.34}, "C6": {"Vzz_1e21_V_per_m2": -0.43, "asymmetry": 0.83}, "C7": {"Vzz_1e21_V_per_m2": -2.45, "asymmetry": 0.62}, "C8": {"Vzz_1e21_V_per_m2": 3.76, "asymmetry": 0.01}, "N1": {"Vzz_1e21_V_per_m2": -5.38, "asymmetry": 0.05, "isotope": "14N", "quadrupole_coupling_size_MHz": 2.66, "highest_NQR_line_MHz": 2.02}, "N2": {"Vzz_1e21_V_per_m2": 4.17, "asymmetry": 0.36, "isotope": "14N", "quadrupole_coupling_size_MHz": 2.06, "highest_NQR_line_MHz": 1.73}, "N3": {"Vzz_1e21_V_per_m2": -5.55, "asymmetry": 0.07, "isotope": "14N", "quadrupole_coupling_size_MHz": 2.74, "highest_NQR_line_MHz": 2.11}, "N4": {"Vzz_1e21_V_per_m2": 4.17, "asymmetry": 0.3, "isotope": "14N", "quadrupole_coupling_size_MHz": 2.06, "highest_NQR_line_MHz": 1.7}, "H1": {"Vzz_1e21_V_per_m2": 2.67, "asymmetry": 0.08, "isotope": "2H", "quadrupole_coupling_size_MHz": 0.185, "highest_NQR_line_MHz": 0.142}, "H2": {"Vzz_1e21_V_per_m2": 2.65, "asymmetry": 0.07, "isotope": "2H", "quadrupole_coupling_size_MHz": 0.183, "highest_NQR_line_MHz": 0.141}, "H3": {"Vzz_1e21_V_per_m2": 2.86, "asymmetry": 0.1, "isotope": "2H", "quadrupole_coupling_size_MHz": 0.198, "highest_NQR_line_MHz": 0.153}, "H4": {"Vzz_1e21_V_per_m2": 2.84, "asymmetry": 0.11, "isotope": "2H", "quadrupole_coupling_size_MHz": 0.197, "highest_NQR_line_MHz": 0.153}, "H5": {"Vzz_1e21_V_per_m2": 2.97, "asymmetry": 0.09, "isotope": "2H", "quadrupole_coupling_size_MHz": 0.206, "highest_NQR_line_MHz": 0.159}, "H6": {"Vzz_1e21_V_per_m2": 2.84, "asymmetry": 0.08, "isotope": "2H", "quadrupole_coupling_size_MHz": 0.196, "highest_NQR_line_MHz": 0.151}, "H7": {"Vzz_1e21_V_per_m2": 1.83, "asymmetry": 0.04, "isotope": "2H", "quadrupole_coupling_size_MHz": 0.126, "highest_NQR_line_MHz": 0.096}, "H8": {"Vzz_1e21_V_per_m2": 2.68, "asymmetry": 0.1, "isotope": "2H", "quadrupole_coupling_size_MHz": 0.185, "highest_NQR_line_MHz": 0.143}, "H9": {"Vzz_1e21_V_per_m2": 2.94, "asymmetry": 0.09, "isotope": "2H", "quadrupole_coupling_size_MHz": 0.203, "highest_NQR_line_MHz": 0.157}, "H10": {"Vzz_1e21_V_per_m2": 1.91, "asymmetry": 0.02, "isotope": "2H", "quadrupole_coupling_size_MHz": 0.132, "highest_NQR_line_MHz": 0.099}, "H11": {"Vzz_1e21_V_per_m2": 2.76, "asymmetry": 0.1, "isotope": "2H", "quadrupole_coupling_size_MHz": 0.19, "highest_NQR_line_MHz": 0.148}, "H12": {"Vzz_1e21_V_per_m2": 2.67, "asymmetry": 0.09, "isotope": "2H", "quadrupole_coupling_size_MHz": 0.184, "highest_NQR_line_MHz": 0.142}, "Se1": {"Vzz_1e21_V_per_m2": 51.2, "asymmetry": 0.39}, "Se2": {"Vzz_1e21_V_per_m2": 49.7, "asymmetry": 0.26}, "Cl": {"Vzz_1e21_V_per_m2": 12.0, "asymmetry": 0.04, "Vzz_axis": "towards a neighbouring Zn", "isotope": "35Cl", "quadrupole_coupling_size_MHz": 23.7, "highest_NQR_line_MHz": 11.9}}}, "structure": {"cell": {"a": 7.394, "b": 8.295, "c": 11.631, "alpha": 71.59, "beta": 78.37, "gamma": 71.43}, "sites": [["Zn", "2i", 0.0967, 0.0759, 0.3295], ["B", "2i", 0.4837, 0.0779, 0.7467], ["C", "2i", 0.2182, 0.717, -0.0078], ["C", "2i", 0.3009, 0.3622, 0.6016], ["C", "2i", 0.3013, 0.4385, 0.4798], ["C", "2i", 0.3241, 0.8177, 0.1416], ["C", "2i", 0.3692, 0.2162, 0.9284], ["C", "2i", 0.4483, 0.7985, 0.4891], ["C", "2i", 0.448, 0.2709, 0.9999], ["C", "2i", 0.4879, 0.6323, 0.7059], ["N", "2i", 0.3606, 0.751, 0.0445], ["N", "2i", 0.4573, 0.2153, 0.6206], ["N", "2i", 0.4585, 0.3367, 0.4244], ["N", "2i", 0.4889, 0.8383, 0.1594], ["H", "2i", 0.1401, 0.6338, 0.0628], ["H", "2i", 0.1186, 0.8413, 0.9497], ["H", "2i", 0.2005, 0.4002, 0.6759], ["H", "2i", 0.2061, 0.5543, 0.4272], ["H", "2i", 0.2247, 0.2098, 0.9326], ["H", "2i", 0.2915, 0.6481, -0.0766], ["H", "2i", 0.3418, 0.0262, 0.7833], ["H", "2i", 0.449, 0.7575, 0.7291], ["H", "2i", 0.3858, 0.3186, 0.0791], ["H", "2i", 0.3774, 0.0461, 0.2627], ["H", "2i", 0.3877, 0.4571, 0.249], ["H", "2i", 0.3661, 0.5758, 0.7341], ["Se", "2i", 0.0813, 0.8628, 0.2305], ["Se", "2i", 0.2335, 0.9791, 0.5226], ["Cl", "2i", 0.0362, 0.3592, 0.2234]], "relaxed_in": "r²SCAN+rVV10", "starting_structure": "a measured one from the Crystallography Open Database"}, "ground_state": {"method": "r²SCAN+rVV10", "program": "dft", "energy_above_hull_meV_per_atom": 253, "magnetic_order": "none"}, "notes_on_the_results": {"notes": ["By Löwdin's projections, Cl's p orbital along the axis of Vzz holds 1.79 electrons, and the two across it 1.96 each on average. These counts move charge from anions to cations, so they compare only between sites with like neighbours, and to about 0.03 electron. In our tests an imbalance of under 0.2 electron followed the gradient poorly.", "Where the asymmetry is near 1, Vzz's sign and axis say little.", "The remaining notes are on the crystal's structure and ground state.", "Its volume ends 6% smaller than in the measured structure from which it began. The calculation leaves out thermal and zero-point expansion."]}, "run_times": {"this_property": ["r²SCAN+rVV10 single point with electric field gradients (58 atoms, 60 k-points): 32 s on 16 vCPUs (Intel Xeon).", "r²SCAN+rVV10 single point (58 atoms, 60 k-points): 64 s on 16 vCPUs (Intel Xeon).", "Together these used 26 vCPU-minutes."]}}